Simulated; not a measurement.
{"formula": "YWO4Br", "space_group": "C2/m", "property": "Bader charges", "method": {"name": "r²SCAN, with Bader's analysis of the density", "program": "our DFT code", "known_error": "In our tests on over 100 crystals, our DFT code's and VASP's mean charges of an element differed by 0.01 e in the median, and by about 0.3 e at most, in perchlorates, where our DFT code's match a calculation with all the electrons."}, "notes": ["Sites are numbered by element in the order of the structure's list, and are given only where an element's atoms differ by 0.05 e or more.", "A Bader charge is not an oxidation state: in a salt it's usually smaller, and in an alloy it also counts how the atoms share the space.", "Our own script averages the atoms' charges, and gives any maximum of the density on a bond between two like atoms of a non-metal or metalloid to those atoms.", "The values leave out spin–orbit coupling.", "The remaining notes are on the crystal's structure and ground state.", "The gap in r²SCAN is typically 20 to 30% too narrow, by our tests."], "caution": "The crystal's structure or ground state is in some doubt; see the notes after the results.", "structure": {"cell": {"a": 10.499, "b": 7.225, "c": 6.916, "beta": 107.21}, "sites": [["Y", "4i", 0.2311, 0, 0.1217], ["W", "4i", 0.3654, 0, 0.7358], ["O", "4i", 0.3019, 0, 0.4702], ["O", "4i", 0.4584, 0, 0.1933], ["O", "8j", 0.1973, 0.3092, 0.1532], ["Br", "4i", 0.0119, 0, 0.7545]], "relaxed_in": "r²SCAN", "starting_structure": "a calculated one from the Materials Cloud three-dimensional crystals database, as copied in the data set Massive Atomic Diversity"}, "values": {"mean_charges_e": {"Y": 2.3, "W": 3.0, "O": -1.15, "Br": -0.72}, "charges_of_unlike_sites_e": {"O1": -1.1, "O2": -1.13, "O3": -1.18}, "mean_basin_volumes_Å3": {"Y": 12.8, "W": 11.3, "O": 16.3, "Br": 35.7}}, "ground_state": {"method": "r²SCAN", "program": "our DFT code", "energy_above_hull_meV_per_atom": 5, "magnetic_order": "none"}, "notes_on_the_results": {"notes": ["The remaining notes are on the crystal's structure and ground state.", "The crystal lies 5 meV per atom above another structure of this formula, one from the Materials Project in space group P-1."]}, "run_times": {"this_property": ["Our DFT code, r²SCAN single point with Bader charges (14 atoms, 180 k-points): 10 s on 16 vCPUs (AMD EPYC)."]}}